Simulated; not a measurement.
{"defect": "P in place of Ge", "passivant": "H", "place": "3.5 Å into the Si₀.₅Ge₀.₅ from interface 1, the (001) interface of Si₀.₅Ge₀.₅ under Si", "stack": "Si₀.₅Ge₀.₅ on Si(001)", "series": ["H beside an impurity on one Ge site of Si₀.₅Ge₀.₅ (at Ge99) in a stack of Si₀.₅Ge₀.₅ on Si(001), by the impurity"], "model": "The clean cell has 240 atoms and is 12.2 × 12.2 Å in the plane. It repeats 17 Å of Si₀.₅Ge₀.₅ and 16 Å of Si, with no vacuum. The cell is a coherent (001) superlattice of 17 Å of Si₀.₅Ge₀.₅ and 16 Å of Si, with Si's r²SCAN lattice constant in the plane (a = 5.444 Å). The Si₀.₅Ge₀.₅ is compressed by 1.9%. The alloy is quasi-random, with nearly its mean composition in each plane, and its band edges are those of a small cell that was chosen to match larger random ones'. It was built from the ideal lattices, and r²SCAN relaxed its atoms and, with the alloy ordered, its period.", "method": "Plane-wave PAW DFT in our DFT code, with waves that fade out about a cutoff of 510 eV and end at 561, the one k-point (¼, ¼, ¼) and 0.01 eV of Gaussian smearing. The meta-GGA r²SCAN and the screened hybrid HSE06 each relaxed all the atoms, at a fixed lattice. The learned potential PET-MAD, which knows no charge, relaxed 46 starts of the bare defect and 80 with the passivant, and proposed their forms. Rough neutral single points, and then the relaxed states' orbitals, suggested which charges could be stable with the Fermi level between about -0.2 and 1.1 eV on HSE06's scale below. No charge past ±4 was tried, nor past ±2 in a cell that differs from the clean one only by an O atom or an added H. r²SCAN relaxed the likeliest forms, and any that were built by rule, with the charge +1, 0 or −1 when bare and +2, +1 or 0 with the passivant. In each charge that the bare defect or the passivated one held, it also relaxed any new form among the lowest two that another learned potential found from those forms and 32 or more distortions. For the bare and the passivated defect that search had two rounds, whose starts and forms are counted together, repeats included. The second had more and other distortions, and handed up to twice as many forms to r²SCAN. HSE06 relaxed the lowest of them, and further starts. Each charge's lowest state was then solved again with a free spin and a search for lower electronic states. A charge counts only if it stays at the defect, and its periodic images are removed by this study's own solution of Komsa and Pasquarello's model for layered dielectrics. The single points are only of the charges that HSE06 holds. So small a cell can't show a shallow level. A layer's band edges are calculated apart, in the same functional on a k-mesh, and lined up by the potential at its inner atoms. They are the bulk material's, and lack a thin layer's confinement, though a monolayer's are those of the lone sheet. A crystal's have r²SCAN's shift from spin–orbit coupling, which nothing else has, and a glass's lie in the tails of its bands. No energy has vibrations or temperature.", "known_errors": "Against 10 measured activation energies of H₂'s reaction with dangling bonds and of the H's loss, with zero-point terms, HSE06 was 0.35 eV off on average (16% of their size). That missed our marks, but beat predicting no change between like cases. The others' mean misses were: HISS 0.36 eV (17%), r²SCAN 0.39 eV (18%). At the Si and Ge of a channel, its barriers counted from H₂ in the gas were on average 0.33 eV too low (21%), and its energies to free an H atom 0.48 eV too high (18%). Some of the measured barriers count from H₂ dissolved in the oxide, which could move that first error by 0.1 eV (6%) either way. Those are all in Si, SiGe, SiC or SiO₂, and no other material's, passivant's or step's energy was checked. r²SCAN's anharmonic X–H stretches were on average 2.6% from 12 measured ones, some of them on free surfaces. That failed our check, as it did no better between like cases than predicting no change. Against 10 measured levels of dangling bonds at Si and SiC under SiO₂, HSE06 was 0.58 eV off on average (28% of the gap). That failed our check, as it did no better between like cases than predicting no change. On Si its +1/0 levels were on average 0.31 eV too low (28%), and its 0/−1 levels 0.13 eV too high (12%). On SiC those of a C adatom over a second-layer C, which may not be the measured centre, were 2.01 eV too high (62%). Against 46 measured levels of main-group defects in bulk crystals, placed in the middle of such stacks' channels, HSE06 gave a value for 43, and was 0.13 eV off on average (7% of the gap). That missed our marks, but beat predicting no change between like cases. Against 24 measured levels of transition metals placed likewise, HSE06 was 0.18 eV off on average (13% of the gap). That passed our check. Against 7 measured valence offsets of heterojunctions, HSE06 was 0.12 eV off on average (23% of their size). That missed our marks, but beat predicting no change between like cases. HSE06's isotropic hyperfine couplings were a median of 22% from 9 measured ones. That missed our marks, but beat predicting no change between like cases. This stack's HSE06 barrier for holes from Si₀.₅Ge₀.₅ into Si, as a mean over its interfaces, is 0.15 eV (42%) over one laboratory's measurement. A 4×4 k-mesh moved r²SCAN's formation energies of seven defects by up to 0.03 eV (about 1%) in a stack on Si that is 12 Å wide, and a Si vacancy's by 0.18 eV (about 5%) in one of 11 Å. The search for forms had one round unless the method says two, and it can miss a lower one, above all in a glass. After one round, a harder search put some charge over 0.1 eV lower in r²SCAN in 18 of 70 random defects, by 0.55 eV on average (19% of those formation energies) and up to 1.3. After two, a third round did so in 8 of 50 others, by 0.47 eV on average (23% of those formation energies) and up to 1.0. A state with fewer than two unpaired electrons had our DFT code's light search for lower electronic states, and its standard one lowered none of 180 such states. In 139 defects, VASP's r²SCAN levels on the same structures differed by 0.02 eV on average (0.8% of the first layer's HSE06 gap). In 73 cases drawn at random, a wider search from another seed found a passivated form over 0.1 eV lower in r²SCAN for 21, by up to 3.44 eV (74% of its binding energy). In 69 cases, VASP's r²SCAN binding energy on the same structures differed by 0.03 eV on average (0.5%).", "notes": ["In HSE06's charge +2 and 0 the passivant isn't bonded to P241, as it is in the rest. A level between the two sorts moves the passivant, which may have a barrier.", "The lone interstitial: In HSE06's charge +1 it brings the new bonds Si54–H241 and Ge64–H241. In HSE06's charge −1 it brings the new bond Si55–H241.", "In HSE06 the conduction band of Si reaches into the gap of Si₀.₅Ge₀.₅, to 0.61 eV, so a level or a Fermi level over that lies in that band.", "Bare: None of the other charges that were tried gave HSE06 a deep level in that range. This cell can't show a shallow level.", "With the passivant: At a level outside the gap of Si₀.₅Ge₀.₅, one of the two charges would in time give its carrier to those bands. It stays at the defect here, since this thin cell's gap is wider or its own atoms hold it."], "conventions": "Edges, levels and orbitals count from each functional's own valence edge of Si₀.₅Ge₀.₅, where that layer comes nearest to the bare defect, though a lone interstitial inside that layer counts from the edge at its own place. A built-in field makes that edge vary with depth, which moves any energy that changes the charge. A binding energy is what it takes to remove the passivant, and a reaction energy is negative where passivation gives energy off. An energy at an edge or at mid-gap has the Fermi level there in Si₀.₅Ge₀.₅, and each defect in its lowest held charge. Atoms keep their numbers in the clean stack, added ones follow those, and z runs across the layers. Each near atom is at its periodic image nearest the defect, so a bond may cross the cell's edge. An IAO charge is an atom's charge in our DFT code's intrinsic atomic orbitals.", "band_edges_eV": {"HSE06": {"Si₀.₅Ge₀.₅": {"valence": 0.0, "conduction": 0.73}, "Si": {"valence": -0.51, "conduction": 0.61}}, "HISS": {"Si₀.₅Ge₀.₅": {"valence": 0.0, "conduction": 0.98}, "Si": {"valence": -0.55, "conduction": 0.86}}, "TASK": {"Si₀.₅Ge₀.₅": {"valence": 0.0, "conduction": 0.72}, "Si": {"valence": -0.49, "conduction": 0.51}}, "r²SCAN": {"Si₀.₅Ge₀.₅": {"valence": 0.0, "conduction": 0.42}, "Si": {"valence": -0.48, "conduction": 0.28}}, "G₀W₀ from HSE06, in the bulk crystal, on HSE06's scale, with no like correction to the defect's levels": {"known_error": "G₀W₀'s edges aren't shown to be better than the hybrids'. It has no vertex terms or vibrations, its gap of Si is 1.41 eV, or 26% over the 1.12 measured at room temperature, and a start from r²SCAN made seven crystals' gaps 6 to 15% narrower.", "Si₀.₅Ge₀.₅": {"valence": -0.55, "conduction": 0.42}, "Si": {"valence": -1.06, "conduction": 0.34}}}, "binding_energy_eV": {"against a free H atom": {"with both in charge +1": {"HSE06": 0.61, "HISS": 0.57, "r²SCAN": 0.77}, "at the valence edge": {"HSE06": 0.93, "HISS": 0.66, "r²SCAN": 1.21}, "at mid-gap": {"HSE06": 1.29, "HISS": 1.15, "r²SCAN": 1.42}, "at the conduction edge": {"HSE06": 1.66, "HISS": 1.64, "r²SCAN": 1.63}}, "against interstitial H, as found at one place 8.1 Å into the Si₀.₅Ge₀.₅": {"at the valence edge, where HSE06 gives that the charge +1": {"HSE06": -0.01, "r²SCAN": 0.38}, "at mid-gap, where HSE06 gives that the charge −1": {"HSE06": 0.5, "r²SCAN": 0.49}, "at the conduction edge, where HSE06 gives that the charge −1": {"HSE06": 0.5, "r²SCAN": 0.49}}}, "reaction_energy_at_mid-gap_eV": {"exchanging atoms with H₂ molecules": {"HSE06": 0.97, "HISS": 1.11, "r²SCAN": 0.91}}, "effect on the gap of Si₀.₅Ge₀.₅": {"bare, it has the charge +1 across the gap, as a fixed charge or an ionised donor; with the passivant, it is neutral across the gap": ["HSE06", "TASK", "r²SCAN"], "bare, it has the charge +1 across the gap, as a fixed charge or an ionised donor; with the passivant, it has a deep level in the gap": ["HISS"]}, "lowest_held_charges_as_the_Fermi_level_rises_through_that_gap": {"bare": {"HSE06": ["+1"], "HISS": ["+1"], "TASK": ["+1"], "r²SCAN": ["+1"]}, "passivated": {"HSE06": ["0"], "HISS": ["+2", "0"], "TASK": ["0"], "r²SCAN": ["0"]}}, "charge_transition_levels_eV": {"bare": "No deep level was found.", "passivated": {"+2/+1, which are never the lowest together in HSE06": {"HSE06": -0.04, "HISS": 0.09, "TASK": -0.28, "r²SCAN": -0.28}, "+2/0": {"HSE06": -0.18, "HISS": 0.0, "TASK": -0.34, "r²SCAN": -0.36}, "+1/0, which are never the lowest together in HSE06": {"HSE06": -0.32, "HISS": -0.09, "TASK": -0.4, "r²SCAN": -0.44}}}, "agreement_of_the_functionals": {"spread_of_the_binding_energy_at_mid-gap": "0.27 eV, or 21% of HSE06's binding energy", "all_give_the_reaction_with_the_elements_one_sign": true}, "bare_at_mid-gap_in_HSE06": [{"charge": "+1", "net_spin_moment_mu_B": 0, "atoms": [{"atom": "P241", "bonds_angstrom": {"Si109": 2.317, "Si104": 2.327, "Ge84": 2.394, "Ge89": 2.402}, "bond_angles_degrees": [106.8, 109.3, 109.7, 110.0, 110.2, 110.8], "iao_charge": 0.01}], "new_bonds_angstrom": {"Ge84–P241": 2.39, "Ge89–P241": 2.4, "Si104–P241": 2.33, "Si109–P241": 2.32}, "largest_move_of_a_host_atom_angstrom": {"within 5 Å": 0.06, "beyond": 0.03}, "included_correction_for_periodic_images_eV": 0.05}], "passivated_in_HSE06": [{"charge": "+2", "net_spin_moment_mu_B": 0, "atoms": [{"atom": "P241", "bonds_angstrom": {"Si104": 2.32, "Si109": 2.326, "Ge89": 2.367, "Ge84": 2.405}, "bond_angles_degrees": [101.1, 108.9, 110.0, 111.7, 112.1, 112.8], "iao_charge": 0.01}, {"atom": "H242", "bonds_angstrom": {"Si71": 1.595, "Ge89": 1.658}, "bond_angles_degrees": [161.6], "iao_charge": -0.11}, {"atom": "Si71", "bonds_angstrom": {"H242": 1.595, "Si81": 2.33, "Si61": 2.332, "Ge69": 2.371}, "bond_angles_degrees": [94.7, 98.6, 110.9, 112.7, 117.0, 118.9], "iao_charge": 0.23, "iao_charge_in_the_clean_stack": 0.04}, {"atom": "Ge89", "bonds_angstrom": {"H242": 1.658, "P241": 2.367, "Si91": 2.376, "Ge79": 2.429}, "bond_angles_degrees": [93.1, 103.5, 104.9, 114.4, 117.6, 118.1], "iao_charge": 0.24, "iao_charge_in_the_clean_stack": -0.04}], "new_bonds_angstrom": {"Si71–H242": 1.6, "Ge84–P241": 2.4, "Ge89–P241": 2.37, "Ge89–H242": 1.66, "Si104–P241": 2.32, "Si109–P241": 2.33}, "broken_bonds_angstrom": {"Si71–Ge89": 3.21}, "largest_move_of_a_host_atom_angstrom": {"within 5 Å": 0.46, "beyond": 0.05}, "included_correction_for_periodic_images_eV": 0.2}, {"charge": "+1", "net_spin_moment_mu_B": 1, "atoms": [{"atom": "P241", "bonds_angstrom": {"H242": 1.532, "Si109": 2.278, "Si104": 2.281, "Ge84": 2.369}, "bond_angles_degrees": [98.1, 100.7, 101.8, 116.0, 117.0, 117.8], "iao_charge": 0.05}, {"atom": "H242", "bonds_angstrom": {"P241": 1.532, "Ge89": 1.792}, "bond_angles_degrees": [177.7], "iao_charge": -0.03}, {"atom": "Ge89", "bonds_angstrom": {"H242": 1.792, "Si71": 2.347, "Si91": 2.354, "Ge79": 2.395}, "bond_angles_degrees": [96.5, 101.7, 104.1, 115.7, 116.1, 117.9], "iao_charge": -0.04, "iao_charge_in_the_clean_stack": -0.04}], "new_bonds_angstrom": {"Ge84–P241": 2.37, "Ge89–H242": 1.79, "Si104–P241": 2.28, "Si109–P241": 2.28, "P241–H242": 1.53}, "largest_move_of_a_host_atom_angstrom": {"within 5 Å": 0.43, "beyond": 0.09}, "hirshfeld_spins": {"Ge89": 0.3, "P241": 0.22}, "hyperfine_couplings_MHz": [{"atom": "P241", "isotope": "P-31", "isotropic": 356.9, "principal_values": [257.1, 259.5, 554.1]}, {"atom": "Ge89", "isotope": "Ge-73", "isotropic": -41.1, "principal_values": [-82.5, -20.6, -20.4]}, {"atom": "H242", "isotope": "H-1", "isotropic": -43.9, "principal_values": [-63.7, -63.7, -4.2]}, {"atom": "Si71", "isotope": "Si-29", "isotropic": 8.7, "principal_values": [6.0, 9.5, 10.7]}], "localised_orbitals": [{"eV": -0.47, "spin": "up", "filling": 1.0, "share_on_the_near_atoms": 0.54, "largest_shares": {"Ge89": 0.15, "P241": 0.13, "H242": 0.1, "Si71": 0.03}}, {"eV": 0.38, "spin": "down", "filling": 0.0, "share_on_the_near_atoms": 0.58, "largest_shares": {"Ge89": 0.16, "P241": 0.13, "H242": 0.1, "Si71": 0.03}}], "included_correction_for_periodic_images_eV": 0.06}, {"charge": "0", "net_spin_moment_mu_B": 0, "atoms": [{"atom": "P241", "bonds_angstrom": {"Si104": 2.305, "Si109": 2.325, "Ge89": 2.375, "Ge84": 2.378}, "bond_angles_degrees": [96.5, 108.6, 111.2, 113.0, 113.1, 113.2], "iao_charge": -0.01}, {"atom": "H242", "bonds_angstrom": {"Si109": 1.595}, "iao_charge": -0.22}], "new_bonds_angstrom": {"Ge84–P241": 2.38, "Ge89–P241": 2.37, "Si104–P241": 2.3, "Si109–P241": 2.33, "Si109–H242": 1.6}, "largest_move_of_a_host_atom_angstrom": {"within 5 Å": 0.43, "beyond": 0.09}, "included_correction_for_periodic_images_eV": 0.0, "near_atoms_angstrom": {"H242": [0.65, 1.1, 0.09], "P241": [-0.65, -1.1, -0.09], "Si109": [1.12, -0.1, 1.04], "Ge84": [-1.17, 0.77, -1.48], "Si92": [3.14, 0.15, -0.12], "Si104": [-2.42, -1.63, 1.29], "Ge120": [0.63, 1.43, 2.81], "Ge95": [-1.83, 2.64, -0.05], "Si80": [0.69, 1.36, -2.86], "Ge89": [0.03, -2.9, -1.47], "Si90": [2.48, 1.95, -1.47], "Ge105": [0.01, 3.29, 1.39], "Ge111": [1.76, -2.04, 2.6], "Si114": [-3.0, 0.19, 2.69], "Ge100": [1.85, 3.8, -0.1], "Ge119": [-1.79, -3.45, 2.71], "Si91": [0.63, -4.7, -0.03], "Si94": [-4.2, -2.27, -0.1], "Ge79": [-1.83, -3.51, -2.91]}}], "hydrogen's_vibrations_in_r²SCAN": {"charge": "0", "stretches_with_only_that_bond's_atoms_moving_per_cm": [{"bond": "Si109–H242", "length_angstrom": 1.583, "with_H": {"harmonic": 1571, "anharmonic_fundamental": 1460}, "with_D": {"harmonic": 1130, "anharmonic_fundamental": 1072}}], "harmonic_modes_of_its_H_with_all_other_atoms_held_per_cm": [791, 910, 1557], "their_zero_point_energy_eV": {"H": 0.202, "D": 0.143}}, "higher_forms_with_the_passivant": {"charge +2": {"HSE06": [{"eV_higher": 0.27, "net_spin_moment_mu_B": 0, "new_bonds_angstrom": {"Ge84–P241": 2.39, "Si104–P241": 2.31, "Si109–P241": 2.3, "P241–H242": 1.44}}], "r²SCAN": [{"eV_higher": 0.21, "net_spin_moment_mu_B": 0, "new_bonds_angstrom": {"Ge84–P241": 2.39, "Ge89–H242": 1.9, "Si104–P241": 2.31, "Si109–P241": 2.3, "P241–H242": 1.46}}, {"eV_higher": 0.27, "net_spin_moment_mu_B": 0, "new_bonds_angstrom": {"Ge84–H242": 1.88, "Ge89–P241": 2.4, "Si104–P241": 2.31, "Si109–P241": 2.3, "P241–H242": 1.46}}, {"eV_higher": 0.44, "net_spin_moment_mu_B": 0, "new_bonds_angstrom": {"Ge84–P241": 2.37, "Ge89–P241": 2.38, "Si104–P241": 2.3, "Si109–H242": 1.78, "P241–H242": 1.49}}]}, "charge +1": {"HSE06": [{"eV_higher": 0.15, "net_spin_moment_mu_B": 1, "new_bonds_angstrom": {"Ge84–P241": 2.34, "Ge89–P241": 2.35, "Si104–P241": 2.28, "Si109–H242": 1.63, "P241–H242": 1.64}}, {"eV_higher": 0.2, "net_spin_moment_mu_B": 1, "new_bonds_angstrom": {"Si71–H242": 1.58, "Ge84–P241": 2.4, "Ge89–P241": 2.33, "Ge89–H242": 1.74, "Si104–P241": 2.3, "Si109–P241": 2.32}, "broken_bonds_angstrom": {"Si71–Ge89": 3.32}}], "r²SCAN": [{"eV_higher": 0.07, "net_spin_moment_mu_B": 1, "new_bonds_angstrom": {"Ge84–H242": 1.74, "Ge89–P241": 2.37, "Si104–P241": 2.28, "Si109–P241": 2.27, "P241–H242": 1.56}}, {"eV_higher": 0.15, "net_spin_moment_mu_B": 1, "new_bonds_angstrom": {"Ge84–P241": 2.34, "Ge89–P241": 2.35, "Si104–P241": 2.28, "Si109–H242": 1.63, "P241–H242": 1.64}}, {"eV_higher": 0.2, "net_spin_moment_mu_B": 1, "new_bonds_angstrom": {"Si71–H242": 1.61, "Ge84–P241": 2.41, "Ge89–P241": 2.34, "Ge89–H242": 1.69, "Si104–P241": 2.3, "Si109–P241": 2.32}, "broken_bonds_angstrom": {"Si71–Ge89": 3.3}}]}, "charge 0": {"r²SCAN": [{"eV_higher": 0.25, "net_spin_moment_mu_B": 0, "new_bonds_angstrom": {"Si71–H242": 1.67, "Ge84–P241": 2.4, "Ge89–P241": 2.41, "Si104–P241": 2.32, "Si109–P241": 2.32}}, {"eV_higher": 0.32, "net_spin_moment_mu_B": 0, "new_bonds_angstrom": {"Ge84–P241": 2.33, "Ge89–H242": 1.54, "Si104–P241": 2.24, "Si109–P241": 2.24}}, {"eV_higher": 0.39, "net_spin_moment_mu_B": 0, "new_bonds_angstrom": {"Ge84–P241": 2.45, "Ge84–H242": 1.67, "Ge89–P241": 2.41, "Si104–P241": 2.29, "Si109–P241": 2.28}}]}}, "run_times": ["r²SCAN relaxation in our DFT code, 25 runs (240 to 241 atoms): 43 to 628 s each on 16 vCPUs (AMD EPYC, Intel Xeon).", "search of the defect's forms with the learned potential PET-MAD, 6 runs (240 to 241 atoms): 123 to 359 s each on 16 vCPUs (AMD EPYC, Intel Xeon).", "r²SCAN single point with a search for lower states in our DFT code, 4 runs (240 to 241 atoms): 144 to 521 s each on 16 vCPUs (AMD EPYC, Intel Xeon).", "r²SCAN rough single points on the proposed forms in our DFT code, 13 runs (240 to 241 atoms): 42 to 206 s each on 16 vCPUs (AMD EPYC, AMD EPYC 9755, Intel Xeon, Intel Xeon 6975P-C).", "r²SCAN relaxation in our DFT code, 31 runs (240 to 241 atoms): 10 to 20 s each on one H100.", "relaxations with a learned potential, and not DFT, 14 runs (240 to 241 atoms): 3 to 13 s each on one shared H100.", "r²SCAN single point with a search for lower states in our DFT code, 4 runs (240 to 241 atoms): 13 to 15 s each on one H100.", "HSE06 relaxation in our DFT code, 6 runs (240 to 241 atoms): 14 to 27 s each on one H200.", "HSE06 single point with a search for lower states in our DFT code, 4 runs (240 to 241 atoms): 37 to 50 s each on one H200.", "HSE06 relaxation in our DFT code, 9 runs (240 to 241 atoms): 15 to 46 s each on one H100.", "HSE06 single point with a search for lower states in our DFT code, 3 runs (240 to 241 atoms): 41 to 49 s each on one H100.", "HISS single point with a search for lower states in our DFT code, 5 runs (240 to 241 atoms): 54 to 64 s each on one H100.", "TASK single point with a search for lower states in our DFT code, 4 runs (240 to 241 atoms): 12 to 22 s each on one H100.", "TASK single point with a search for lower states in our DFT code (240 atoms): 131 s on 16 vCPUs (AMD EPYC).", "HSE06 single point with a search for lower states in our DFT code (241 atoms): 1,209 s on 32 vCPUs (AMD EPYC 9755).", "r²SCAN displacements of hydrogen in our DFT code (241 atoms): 1,149 s on 16 vCPUs (AMD EPYC 9755)."]}